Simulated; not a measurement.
{"formula": "MgPtF6", "space_group": "R-3", "property": "electronic permittivity and Born charges", "method": {"name": "HSE06 perturbation theory, with the ions held, on the structure from r²SCAN", "program": "dft", "known_error": "In our tests of HSE06 on 19 crystals without moments, the electronic permittivity was typically 2% from the measured one, and at worst 35% too low."}, "notes": ["The indices and the reflectance, at normal incidence, hold well below the gap and above the vibrations, and the polarisability is by Clausius and Mossotti's relation. A single permittivity is a mean over directions, and the single index and the reflectance follow from the mean electronic permittivity. The principal indices are listed lowest first, and the birefringence is their spread.", "Tensors have x along a and y in the plane of a and b, and a Born tensor is that of the atom at its site's listed position, with a row for each direction of the field.", "The structure's stability wasn't tested in HSE06.", "The values leave out spin–orbit coupling.", "The remaining notes are on the crystal's structure and ground state.", "In our tests on compounds of Rh, Ir, Pd, Pt or Au with oxygen or a halogen, the gap in r²SCAN was typically 30 to 50% narrower than HSE06's, which may itself be too wide.", "With spin–orbit coupling a gap in r²SCAN is usually too narrow, so it needn't be nearer the real one than the gap without."], "structure": {"cell": {"a": 4.985, "c": 13.666}, "sites": [["Mg", "3a", 0, 0, 0], ["Pt", "3b", 0, 0, 0.5], ["F", "18f", 0.0056, 0.3627, 0.2494]], "relaxed_in": "r²SCAN", "starting_structure": "a calculated one, made by putting other elements into a structure from the Materials Project or the Crystallography Open Database and relaxing it with the learned potential PET-OMat"}, "values": {"electronic_permittivity": 2.44, "refractive_index": 1.56, "principal_refractive_indices": [1.559, 1.559, 1.571], "birefringence": 0.012, "reflectance_below_the_gap": 0.048, "electronic_polarisability_Å3_per_formula_unit": 7.6, "electronic_permittivity_tensor": [[2.43, 0, 0], [0, 2.43, 0], [0, 0, 2.47]], "born_charges_e": [{"site": "Mg", "mean": 2.47, "tensor": [[2.36, -0.52, 0], [0.52, 2.36, 0], [0, 0, 2.69]]}, {"site": "Pt", "mean": 3.18, "tensor": [[3.19, 0.06, 0], [-0.06, 3.19, 0], [0, 0, 3.16]]}, {"site": "F", "mean": -0.94, "tensor": [[-0.93, -0.34, 0.48], [-0.49, -0.92, 0.5], [0.51, 0.42, -0.98]]}]}, "ground_state": {"method": "r²SCAN", "program": "dft", "energy_above_hull_meV_per_atom": 0, "magnetic_order": "none"}, "run_times": {"this_property": ["HSE06 single point (8 atoms, 3×3×3 k-mesh): 3 s on 16 vCPUs (AMD EPYC).", "HSE06 DFPT permittivity and Born charges with their ground state (8 atoms, 3×3×3 k-mesh, further k-points of its own for the field's response): 23 s on 16 vCPUs (Intel Xeon).", "Together these used 6.9 vCPU-minutes."]}}